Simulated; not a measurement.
{"formula": "NiIr3B3", "space_group": "R-3", "property": "Mössbauer parameters", "of": {"nucleus": "193Ir"}, "method": {"name": "r²SCAN", "program": "dft", "known_error": "These runs use's own PAW data, which differ from the ground state's."}, "notes": ["Spin–orbit coupling is left out, which can move the gradients at and beside Ir. In our tests it moved some heavy elements' by next to nothing, and Bi's in Bi₂Se₃ by over half.", "Where the asymmetry is near 1, the signs and Vzz's axis say little."], "structure": {"cell": {"a": 6.245, "c": 13.623}, "sites": [["Ni", "6c", 0, 0, 0.1702], ["Ir", "18f", 0.009, 0.3059, 0.6004], ["B", "18f", 0.008, 0.3716, 0.4299]], "relaxed_in": "r²SCAN", "starting_structure": "a calculated one from the Alexandria database"}, "values": {"sites": {"Ir": {"isomer_shift_mm_per_s": -0.28, "quadrupole_splitting_mm_per_s": 2.47, "Vzz_1e21_V_per_m2": 14.3, "asymmetry": 0.86, "Vzz_axis": "at 58° to its shortest bond (to B)"}}}, "ground_state": {"method": "r²SCAN", "program": "dft", "energy_above_hull_meV_per_atom": 50, "magnetic_order": "none"}, "notes_on_the_results": {"notes": ["The parameters are for atoms at rest. Velocities are for the γ ray of 73 keV. The splitting has the sign of eQVzz, for the ground level's tabulated quadrupole moment Q of +751 mb (Stone, IAEA, INDC(NDS)-0833, 2021).", "By Löwdin's projections in the DFT code, Ir's d orbitals hold 7.84 electrons, and dxy + dx²−y² − (dxz + dyz)/2 − dz² is −0.11, with z along the axis of Vzz. These counts move charge from anions to cations, so they compare only between sites with like neighbours, and to about 0.03 electron. A positive imbalance makes Vzz more positive, but uneven p orbitals, which aren't counted, often outweigh it.", "The isomer shift is against Ir metal, from the density at the nucleus by a straight line that is fitted to the measured shifts of 7 sites. So few sites make the known error itself unsure, and five of them are complex ions, which we calculated in salts of our own choice."]}, "run_times": {"this_property": ["r²SCAN single point with electric field gradients (14 atoms, 11×11×11 k-mesh): 45 s on 4 vCPUs (Intel Xeon).", "r²SCAN single point with electric field gradients on a coarser k-mesh as a check (14 atoms, 640 k-points): 51 s on 4 vCPUs (Intel Xeon).", "r²SCAN single point (14 atoms, 640 k-points): 12 s on 16 vCPUs (AMD EPYC).", "Together these used 9.6 vCPU-minutes."]}}